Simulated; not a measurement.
{"formula": "SrInAsO", "space_group": "P6_3mc", "property": "surface energy and band edges", "of": {"face": "(1 1 -2 0)", "termination": "SrInAsO, with SrInAsO at 2.09 Å beneath it as cut"}, "method": {"name": "r²SCAN on a slab, with HSE06 for the band edges that are marked so", "program": "dft", "known_error": "In our tests on ten faces, ionisation energies were on average 0.4 eV off in HSE06 and 0.8 in r²SCAN, and up to 1.1 and 1.7 too low (MgO), and seven faces' affinities 0.3 and 0.4 eV off on average, and up to 0.9 and 1.2; the surface energy is untested."}, "notes": ["The cut breaks 4.5 In–As (2.62 Å), 4.5 Sr–As (3.39 Å) and 4.5 Sr–O (2.50 Å) bonds per nm², for the two new faces together.", "The slab is bare and stoichiometric. A learned potential (PET-OMat) chose its cut and starting positions, from which r²SCAN relaxed it, with its middle held. A reconstruction may have been missed.", "The remaining notes are on the crystal's structure and ground state.", "The gap of an oxide of Zn, Cd, In or tetravalent Sn in r²SCAN is often half the real one."], "structure": {"cell": {"a": 4.184, "c": 12.24}, "sites": [["Sr", "2b", "1/3", "2/3", 0], ["In", "2a", 0, 0, 0.224], ["As", "2b", "1/3", "2/3", 0.3059], ["O", "2a", 0, 0, 0.0539]], "relaxed_in": "r²SCAN", "starting_structure": "a guess, made by putting other elements into another crystal's structure, and relaxing or resizing it with learned potentials", "slab": {"atoms": 64, "thickness_A": 16.7, "surface_cell": {"a": 7.25, "b": 12.24, "gamma": 90.0}}}, "values": {"surface_energy_J_per_m2": 0.71, "ionisation_energy_eV": 4.37, "electron_affinity_eV": 2.95, "ionisation_energy_hse06_eV": 4.53, "electron_affinity_hse06_eV": 2.81, "gap_at_face_eV": 1.41, "tensile_surface_stress_averaged_over_directions_N_per_m": -0.2, "outer_atoms_move_out_from_slab_middle_A": {"Sr": -0.17, "In": -0.42, "As": 0.45, "O": -0.55}}, "ground_state": {"method": "r²SCAN", "program": "dft", "energy_above_hull_meV_per_atom": 1, "magnetic_order": "none"}, "run_times": {"this_property": ["The learned potential PET-OMat, first guess at the structure, which DFT may not use (8 atoms): 8 s on 4 vCPUs (AMD EPYC).", "The learned potential PET-OMat, screening and relaxations of candidate slabs, 4 runs (at most 128 atoms): from 17 s (1 face) to 4.9 min (13 faces) on 16 vCPUs, summing to 6.9 min.", "r²SCAN relaxation in a fixed cell, 7 runs (cell with vacuum): from 27 s (40 atoms, 6 k-points, 5 steps) to 2.2 min (40 atoms, 27 k-points, 6 steps) on 16 vCPUs (Intel Xeon), summing to 7.7 min.", "r²SCAN single point, 14 runs: from 9 s (8 atoms, 50 k-points) to 4.9 min (8 atoms, 1,235 k-points) on 4 vCPUs (Intel Xeon), summing to 15 min.", "r²SCAN single point, 10 runs: from 26 s (40 atoms, 10 k-points, cell with vacuum) to 14 min (80 atoms, 35 k-points, cell with vacuum) on 16 vCPUs, summing to 26 min.", "r²SCAN single point with band energies, 2 runs (cell with vacuum): 82 s (40 atoms, 10 k-points, bands at 21 k-points) and 99 s (64 atoms, 6 k-points, bands at 14 k-points) on 16 vCPUs (Intel Xeon).", "r²SCAN single point with band energies, 2 runs (8 atoms, bands at 1 k-point): 9 s (50 k-points) and 12 s (147 k-points) on 4 vCPUs (Intel Xeon).", "HSE06 single point, 4 runs: from 20 s (8 atoms, 147 k-points) to 96 s (24 atoms, 10 k-points, cell with vacuum) on 16 vCPUs (Intel Xeon), summing to 3.2 min.", "Together these used 14 vCPU-hours.", "These runs were for 5 cuts of its faces together."]}}